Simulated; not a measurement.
{"formula": "C12H12N2O6", "space_group": "P-1", "property": "spin–orbit splittings at the band edges", "method": {"name": "r²SCAN with spin–orbit coupling", "program": "dft", "known_error": "In our tests on 11 semiconductors with no atom heavier than tellurium, r²SCAN's split-off energies were typically 5% under the measured ones (in Carrier and Wei, arXiv:cond-mat/0403409), while its gaps are usually too narrow, and its spin splittings have had only one test against measurement (Sakano et al., arXiv:1205.3005)."}, "notes": ["The bands, and so the gap, were made self-consistent with spin–orbit coupling, with no atom moved.", "The crystal has an inversion, which with time reversal keeps every level twofold, so no band's spins are split.", "Coordinates of k are in the reciprocal axes of the conventional cell.", "The remaining notes are on the crystal's structure and ground state.", "In a crystal of molecules, the gap in r²SCAN+rVV10 was typically 35 to 45% narrower than by G₀W₀ in our tests."], "structure": {"cell": {"a": 3.586, "b": 9.036, "c": 9.81, "alpha": 109.11, "beta": 98.96, "gamma": 100.36}, "sites": [["C", "2i", 0.0176, 0.2161, 0.2135], ["C", "2i", 0.0303, 0.5106, 0.7101], ["C", "2i", 0.0879, 0.3687, 0.3259], ["C", "2i", 0.1637, 0.81, 0.9294], ["C", "2i", 0.2909, 0.6848, 0.9647], ["C", "2i", 0.4686, 0.071, 0.5633], ["H", "2i", 0.0104, 0.6113, 0.3674], ["H", "2i", 0.1088, 0.1197, 0.2421], ["H", "2i", 0.2335, 0.3896, 0.4378], ["H", "2i", 0.2199, 0.9258, 0.0185], ["H", "2i", 0.315, 0.4475, 0.8741], ["H", "2i", 0.4437, 0.8386, 0.2236], ["O", "2i", 0.3147, 0.1726, 0.5401], ["O", "2i", 0.4, 0.9339, 0.3066], ["O", "2i", 0.4726, 0.6986, 0.0922], ["N", "2i", 0.2133, 0.539, 0.8508]], "relaxed_in": "r²SCAN+rVV10", "starting_structure": "a measured one from the Crystallography Open Database"}, "values": {"r²SCAN_gap_without_the_coupling_eV": 3.0, "r²SCAN_gap_with_the_coupling_eV": 3.0, "valence_top_at": "Γ", "conduction_bottom_at": "zone-boundary point k = (0, 0, 0.5)", "valence_spin_splitting_meV": 0, "valence_spin_splitting_coefficient_α_eV_Å": 0, "conduction_spin_splitting_meV": 0, "conduction_spin_splitting_coefficient_α_eV_Å": 0}, "ground_state": {"method": "r²SCAN+rVV10", "program": "dft", "energy_above_hull_meV_per_atom": 186, "magnetic_order": "none"}, "notes_on_the_results": {"notes": ["Without the coupling, neither edge is a threefold level that lies clear of the other bands, so no split-off energy is given.", "The remaining notes are on the crystal's structure and ground state.", "Its volume ends 8% smaller than in the measured structure from which it began. The calculation leaves out thermal and zero-point expansion."]}, "run_times": {"this_property": ["r²SCAN single point, 2 runs (32 atoms): 5 s (40 k-points) and 13 s (144 k-points) on 16 vCPUs (AMD EPYC).", "r²SCAN single point with band energies, 2 runs (32 atoms, 40 k-points): 6 s (bands at 30 k-points) and 10 s (bands at 131 k-points) on 16 vCPUs (AMD EPYC).", "r²SCAN+SOC single point with band energies (32 atoms, 40 k-points, with a search for the band edges over many further k-points): 15 s on 16 vCPUs (AMD EPYC).", "Together these used 13 vCPU-minutes."]}}